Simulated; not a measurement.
{"material": "amorphous Zr₆₂Cu₃₈", "nominal_atomic_percent": {"Cu": 38.0, "Zr": 62.0}, "how_its_cells_were_made": "The learned potential PET-MAD-S 1.6 cooled 6 melts of about 100 atoms (starting temperature 1700 to 1900 K) at 13 to 15 K/ps, with its pressure corrected to DFT's, to 45% of their starting temperature, and then to 300 K in a few ps. VASP, in r²SCAN at one k-point, without spin, then relaxed each glass's atoms and volume at 0 K. So fast a quench leaves more disorder than a real glass has, and the composition may really crystallise or unmix.", "cell": "Number 2 of 6. One cell's values scatter about the glass's.", "atoms_in_the_cell": {"Cu": 38, "Zr": 62}, "structure": {"method": "A learned potential's quench, relaxed in r²SCAN by VASP.", "cubic_cell_side_angstrom": 12.331, "positions_angstrom": {"Cu": [[2.88, 7.69, 1.12], [8.36, 1.69, 0.49], [4.73, 3.18, 1.64], [7.46, 6.77, 3.8], [8.33, 12.14, 5.81], [2.51, 11.09, 10.67], [6.22, 4.52, 4.25], [11.78, 10.16, 11.45], [11.82, 3.69, 8.81], [2.57, 6.18, 10.31], [8.49, 2.33, 10.24], [6.9, 9.63, 10.26], [4.1, 0.85, 6.16], [6.18, 5.44, 11.02], [8.65, 4.68, 3.13], [7.42, 7.42, 12.26], [5.27, 7.99, 1.71], [5.42, 10.24, 2.91], [9.62, 4.79, 9.39], [9.47, 2.0, 4.72], [0.51, 1.33, 1.46], [11.66, 7.75, 0.07], [0.29, 9.89, 4.26], [8.95, 7.56, 7.02], [5.41, 8.11, 4.23], [3.07, 11.71, 8.02], [2.29, 2.42, 6.32], [1.16, 2.09, 3.83], [9.89, 10.33, 4.61], [6.45, 9.94, 0.28], [6.46, 1.51, 9.02], [1.34, 5.98, 0.19], [4.22, 4.11, 9.93], [8.43, 0.36, 8.23], [1.79, 9.41, 6.34], [11.5, 4.88, 0.71], [9.77, 6.52, 11.35], [0.66, 7.44, 5.2]], "Zr": [[11.33, 9.13, 6.52], [10.06, 7.35, 4.5], [4.58, 4.12, 6.49], [10.98, 2.67, 11.25], [11.91, 2.58, 5.84], [2.84, 12.26, 3.07], [4.28, 10.23, 5.75], [8.67, 4.64, 5.82], [1.11, 7.4, 8.2], [3.72, 10.37, 0.72], [6.5, 6.43, 6.29], [10.93, 8.19, 9.35], [4.93, 7.95, 11.32], [7.49, 9.59, 5.37], [7.95, 6.98, 9.48], [1.58, 8.53, 11.17], [7.85, 12.19, 10.9], [11.31, 4.65, 3.86], [5.01, 11.72, 10.59], [8.5, 4.29, 12.07], [7.01, 2.15, 6.05], [3.74, 1.76, 8.9], [5.85, 2.53, 11.51], [10.38, 2.63, 2.13], [10.87, 12.2, 6.63], [5.84, 0.07, 4.31], [3.86, 2.66, 4.01], [1.63, 4.9, 4.99], [1.72, 3.34, 11.04], [1.96, 4.36, 8.13], [6.48, 5.53, 1.6], [3.3, 1.26, 0.27], [0.61, 10.56, 8.7], [6.02, 11.7, 7.53], [3.9, 5.83, 3.26], [0.57, 1.33, 8.48], [3.46, 9.19, 8.81], [8.84, 10.01, 8.27], [8.58, 12.21, 3.07], [0.57, 6.99, 2.54], [10.52, 12.07, 9.91], [4.68, 6.31, 8.68], [7.84, 9.07, 2.38], [5.96, 0.13, 1.16], [6.05, 8.79, 7.91], [9.68, 2.55, 7.83], [12.08, 5.68, 10.45], [7.13, 2.55, 2.7], [0.71, 0.44, 11.38], [9.68, 6.64, 1.68], [9.29, 9.3, 11.73], [1.51, 3.82, 1.89], [0.94, 10.65, 1.38], [11.25, 5.7, 7.03], [1.48, 12.12, 5.8], [2.8, 9.08, 3.51], [3.47, 7.18, 6.07], [10.85, 9.41, 2.22], [6.91, 4.08, 8.66], [10.39, 12.2, 0.65], [11.61, 0.04, 3.53], [3.86, 5.14, 0.13]]}}, "density": {"method": "The volume that VASP's r²SCAN gave after the learned potential's quench.", "known_error": "Against 31 measured amorphous metals it was 3% high on average, and its root-mean-square error in a change was 9%.", "g_per_cm3": 7.15}, "resistivity": {"method": "Calculated by the Kubo–Greenwood formula, in r²SCAN without spin, by our plane-wave PAW DFT code, at 500 eV on a shifted 3×3×3 mesh. The formula's delta function is broadened to a half-width of 0.1 eV at 1/e of its height. The conductivity is averaged over the axes. The structure is VASP's relaxed one, with no thermal motion, so the temperature enters only by the Fermi function. Spin–orbit coupling, localisation beyond the cell, and a real sample's impurities, voids and surfaces are left out.", "known_error": "It narrowly missed our bar on 93 measured amorphous metals with under 40% of Mn, Fe and Co. It was about 10% low on average, and the root-mean-square error of the logarithm was 26% (32% among films), against 53% for one constant. By a split made afterwards, the 71 that are based on transition metals give 21% against 28%, with 83% of clearly different pairs in the right order, where our bar is 85%. All ten that measure over 300 µΩ cm came out at 0.4 to 0.7 of that. Only one of the 93 held nitrogen, and none was a boride or phosphide of an early transition metal.", "at_300_k_microohm_cm": 163.0, "at_other_broadenings_microohm_cm": {"0.05 eV": 163.0, "0.2 eV": 165.0, "0.4 eV": 157.0}, "notes_on_the_results": {"cautions": ["Among the checked alloys that were calculated at 100 to 200 µΩ cm, one constant did as well as this method (22%), so a small difference from another such alloy may not be real."]}}, "density_of_states": {"method": "Our sums over the same levels, in r²SCAN without spin, by our plane-wave PAW DFT code, each broadened by exp(−x²/s²) with s = 0.15 eV, and counting both spins.", "known_error": "It wasn't checked against measurements. A measured Sommerfeld coefficient is larger than the bare one, by the electrons' coupling to vibrations and spins.", "at_the_fermi_level_per_ev_and_atom": 0.89}, "run_times": ["r²SCAN ground state and Kubo–Greenwood sums in our DFT code (100 atoms): 387 s on 16 vCPUs (AMD EPYC)."]}